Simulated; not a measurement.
{"step": "Rh(Me-amd)(CO)2* → Rh(CH3NC(CH3)NCH2)(CO)2* + H*", "covered_by": "Al*, 18 in the cell, or 11.4 a nm²", "abbreviations": {"Me-amd": "N,N'-dimethylacetamidinate, C4H9N2"}, "face": "Rh(111)", "about": "Part of a network of reactions for the thermal atomic layer deposition of Rh on itself. The slab was cut from the crystal at rev-vdW-DF2's lattice (a = 3.811 Å), and is 6.6 Å thick, with its lowest 50% of atoms held. In rev-vdW-DF2's tests of this slab with Cl, CO and an adatom, a finer k-mesh than the energies' moved an energy of adsorption by up to 0.01 eV (0.6%), a wider cell (where the site was the same) by 0.04 eV (2.1%), and more held layers by 0.06 eV (3.0%), where the percentages are of those energies' mean size. The clean slab has no moment in rev-vdW-DF2, but r²SCAN+rVV10 has a magnetic state that is 3 meV an atom lower, which isn't used.", "method": "Plane-wave PAW DFT in our DFT code. rev-vdW-DF2 made the structures and vibrations, from starts that learned potentials proposed, and r²SCAN+rVV10, optB88-vdW and RPBE are single points on those structures. optB88-vdW is close kin to rev-vdW-DF2, so their agreement shows little. RPBE has no dispersion, so it binds large fragments too weakly, to the slab and to each other. A star marks what is adsorbed. Energies are electronic, with no zero-point energy unless they say so. PET-MAD ran with D3 dispersion. The slab is Rh100, with its lowest 50 atoms held, in a cell of 1.57 nm² by 25 Å, with a dipole correction. Its k-mesh is 2×2 shifted for structures and 3×3 for energies, which are extrapolated from a Gaussian smearing of 0.2 eV. Each energy had a search for lower electronic states. rev-vdW-DF2's also tested for a magnet, and the other methods have spin only where it found one. In a bond or a structure the slab's atoms are marked (s) and the layer's (l), and z is from the slab's highest atom under the layer alone. Atoms count as bonded within 1.22 times the sum of their covalent radii plus 0.1 Å, and hollows of different stacking aren't told apart. Wavenumbers are with the slab held still, so by the reduced mass the stretch of a bond to one of its atoms is too low, by up to about half where that atom is much the lighter. The layer is held still too, so the stretch of a heavy atom's bond to one of its light atoms can be several times too low. The layer serves as the surface. Its atoms stay near their places in the lowest arrangement found in which all touch the slab, and none of the slab's moves by over about 1.8 Å. Each energy is taken against that layer alone. Whatever the equation names is added to the whole layer. Whether such a layer would form, or last at a process's temperature, isn't tested here. Each reactant and product is at its lowest found, in a cell of its own with the whole layer.", "the_layer_alone_in_rev-vdW-DF2": {"copies_by_their_bonds": {"Al to 3 Rh": 18}, "contacts_of_bonding_length_between_copies": {"Al–Al": 33}}, "search": "The learned potential PET-MAD began 18 scans and 40 guesses with the bonds half made, and refined the lowest. DFT tried 3 of its lowest paths, and a lower one may exist. Moves between sites are taken to be faster than the step.", "known_errors": ["Against 15 barriers of small molecules on Ru, Rh, Ir and NiAl, derived from measurements (three are those of functionals that match molecular beams, one of them RPBE), the mean absolute error was 0.41 eV (46% of the mean size) in rev-vdW-DF2, 0.50 (55%) in r²SCAN+rVV10, 0.35 (39%) in optB88-vdW and 0.16 (18%) in RPBE. On average rev-vdW-DF2 put the 7 from the gas 0.56 eV (77%) too low, the 5 splittings on the surface 0.29 eV (31%) too low and the 3 recombinations 0.28 eV (22%) too high. In rev-vdW-DF2, 29 differences between them of over 0.2 eV (0.87 on average) were 58% off, and 86% had the right sign. So rev-vdW-DF2 missed our pass mark (0.2 eV and 25%, with differences under 50% off and 85% right in sign). RPBE met it. Trends between faces are barely tested. No measured case had a halogen, a precursor or a large ligand, or was on Mo or a silicide.", "In all 26 whole reactions that were checked against tabulated enthalpies (of metal halides, carbonyls and RuO₄), all four methods put the way from the gaseous precursor to the film too far uphill, by a mean 1.6 to 1.9 eV a molecule (47% to 57% of the mean size). Their spread doesn't show this error, and how it's shared among the steps is unknown.", "That check is of clean faces. Among spectators only two values were checked, water's binding among O on Ru and CO's barrier to burning among O on Rh (with 0.44 of a layer, against the measured 0.5), and the mean absolute error was 0.18 eV (20% of the mean size) in rev-vdW-DF2, 0.33 (37%) in r²SCAN+rVV10, 0.18 (21%) in optB88-vdW and 0.27 (30%) in RPBE. These are too few for a pass.", "A lower arrangement may exist. A fragment that is no step's reactant has seldom had such a start.", "Of 161 random states and tops on covered faces, a search twice as long from another seed found one lower by over 0.1 eV for 29 (18%), by 1.12 eV at most, and only a higher one for 25. It found one for 1 of the 2 that had none.", "In 14 random cases with no spin in the narrower cells, VASP's r²SCAN+rVV10 gave the saddles' heights over their two ends within 0.008 eV of this program's on average (1.0% of their mean size), and 0.04 eV at worst."], "outcome": "The top is a saddle that was converged on DFT's forces, with a negative curvature along its mode. DFT relaxations from its two sides gave the structures before and after it. Those could stop at 0.05 eV/Å, so either may be a shelf and no true minimum.", "top_above_the_reactants_eV": {"covered": {"rev-vdW-DF2": 0.9, "r²SCAN+rVV10": 1.04, "optB88-vdW": 0.87, "RPBE": 0.93, "range": "0.17 eV, 18% of their mean size (0.17 eV without RPBE)"}, "clean": {"rev-vdW-DF2": 0.7, "r²SCAN+rVV10": 0.82, "optB88-vdW": 0.71, "RPBE": 0.42}}, "top_above_the_free_molecule_eV": {"covered": {"rev-vdW-DF2": -2.77, "r²SCAN+rVV10": -3.25, "optB88-vdW": -2.88, "RPBE": -0.84, "range": "2.41 eV, 99% of their mean size (0.48 eV without RPBE)", "signs": "agree"}, "clean": {"rev-vdW-DF2": -2.86, "r²SCAN+rVV10": -3.4, "optB88-vdW": -2.8, "RPBE": -0.56}}, "rise_of_the_top_from_the_clean_face_eV": {"rev-vdW-DF2": 0.09, "r²SCAN+rVV10": 0.15, "optB88-vdW": -0.08, "RPBE": -0.29, "range": "0.44 eV, 289% of their mean size (0.23 eV without RPBE)", "signs": "differ"}, "rates": {"about": "By transition-state theory, at kT/h over the highest in free energy of the top and the two sides, with no tunnelling, diffusion or count of equivalent paths. Where two fragments meet, a constant is per site, and is to be multiplied by both coverages. The adsorbate's atoms vibrate harmonically on a rigid slab, with imaginary modes and those under 50 cm⁻¹ raised to that, which understates the entropy of what is loosely bound. They leave out the layer's own vibrations and the entropy of its arrangements. The products apart have no energy here, so no rise to them is counted.", "°C": [200, 300, 400], "forward": {"rev-vdW-DF2_zero_point_change_to_the_top_eV": -0.15, "rev-vdW-DF2_prefactor_over_the_top_at_300_°C_per_s": "5.0e+12", "log10_rate_constant_per_s": {"rev-vdW-DF2": [4.6, 6.1, 7.1], "r²SCAN+rVV10": [3.1, 4.8, 6.0], "optB88-vdW": [5.0, 6.4, 7.4], "RPBE": [4.4, 5.8, 6.9], "range": [1.9, 1.6, 1.4], "range_without_RPBE": [1.9, 1.6, 1.4]}}, "from_the_gas": {"about": "Of an ideal gas that is trapped at every collision, and then either leaves or takes this step, on 15 sites a nm².", "collisions_per_site_and_s_at_10_Pa": [5200.0, 4700.0, 4300.0], "log10_chance_per_collision": {"rev-vdW-DF2": [0.0, 0.0, 0.0], "r²SCAN+rVV10": [0.0, 0.0, 0.0], "optB88-vdW": [0.0, 0.0, 0.0], "RPBE": [0.0, -0.1, -0.8], "range": [0.0, 0.1, 0.8], "range_without_RPBE": [0.0, 0.0, 0.0]}}}, "in_rev-vdW-DF2": {"apart": {"Rh(Me-amd)(CO)2*": "Rh to 4 Al; N to 2 Al; C to 1 Al; N to 1 Al"}, "along_the_path": {"before": {"eV_against_the_top_on_the_structures_mesh": -0.92, "parting_C2–H5_Å": 1.1, "bonded": "Rh to 4 Al; N to 2 Al; C to 1 Al; N to 1 Al"}, "top": {"eV_against_the_top_on_the_structures_mesh": 0.0, "parting_C2–H5_Å": 1.67, "bonded": "Rh to 4 Al; H to 1 Al; N to 1 Al (×2); C to 1 Al"}, "after": {"eV_against_the_top_on_the_structures_mesh": -0.12, "parting_C2–H5_Å": 2.49, "bonded": "Rh to 4 Al; H to 1 Al; N to 1 Al (×2); C to 1 Al"}}, "at_the_top": {"bonds_to_the_slab_Å": {"Rh1–Al(l)": [2.46, 2.53, 2.81, 3.06], "H5–Al(l)": [1.7], "N6–Al(l)": [1.98], "C7–Al(l)": [2.08], "N12–Al(l)": [1.9]}, "own_bonds_Å": {"C2–N6": 1.32, "N6–C7": 1.48, "C7–C8": 1.52, "Rh1–N12": 2.47, "C7–N12": 1.51, "N12–C13": 1.48, "Rh1–C17": 1.91, "C17–O18": 1.16, "Rh1–C19": 1.88, "C19–O20": 1.16}, "bader_charge_e": -3.28, "bader_charges_e": {"Rh1": -0.58, "C2": 0.53, "N6": -1.35, "C7": 0.01, "C8": 0.01, "N12": -1.28, "C13": 0.31, "C17": 0.88, "O18": -1.13, "C19": 0.83, "O20": -1.12}, "work_function_eV": {"the_layer_alone": 4.57, "with_it": 4.21}, "wavenumbers_cm-1": "592i 49 61 67 85 90 102 125 133 147 161 203 219 275 286 288 323 342 361 374 404 413 426 436 458 470 516 539 594 658 725 794 878 1000 1008 1022 1066 1079 1090 1150 1200 1302 1351 1398 1416 1427 1436 1455 1456 1512 1936 1960 2907 2914 2966 2988 2997 3002 3014 3094", "structure_Å": "Rh1 0.00 0.00 3.26; C2 -1.40 3.85 4.47; H3 -2.09 4.06 5.29; H4 -0.41 4.32 4.53; H5 -1.96 5.13 3.56; N6 -1.48 2.73 3.77; C7 -2.73 1.95 3.69; C8 -3.71 2.28 4.81; H9 -4.63 1.68 4.69; H10 -4.03 3.33 4.76; H11 -3.30 2.09 5.82; N12 -2.40 0.48 3.58; C13 -2.75 -0.34 4.76; H14 -2.51 -1.39 4.54; H15 -3.82 -0.29 5.01; H16 -2.17 -0.04 5.65; C17 0.87 1.25 4.42; O18 1.41 1.80 5.28; C19 0.22 -1.57 4.28; O20 0.46 -2.40 5.05; Al(l) -0.39 -2.01 1.77; Al(l) -2.70 -0.23 1.84; Al(l) -0.41 2.52 2.11; Al(l) 1.99 -0.24 1.83; Al(l) -1.86 5.42 1.89; Al(l) -3.45 2.57 1.84"}}, "notes": ["Rh(Me-amd)(CO)2* is bound differently on the clean face (Rh to 3 Rh; N to 1 Rh; C to 3 Rh; C to 1 Rh), so the two faces' values are of unlike states.", "The two faces' tops are bound in unlike ways, so their difference includes a change of path."], "doubts": ["Some of these results are doubtful; see the notes after them."], "notes_on_the_results": {"doubts": ["Rh(Me-amd)(CO)2* moves distant atoms of the slab or the layer by up to 1.14 Å, so its energy may include a change of the face itself.", "In rev-vdW-DF2 3 of 6 starts of Rh(Me-amd)(CO)2* didn't stay as they were. The lowest of those became Rh(CO)2* + Me-amd*, 0.81 eV below the given state, which may be short-lived.", "On PET-MAD 25 of 112 starts of Rh(Me-amd)(CO)2* broke up, so it may split as it lands. Its state is only the lowest that stayed whole.", "Rh(Me-amd)(CO)2* on the clean face has a ligand that touches its Rh only by another atom than the usual C, which is 2.60 Å away.", "The top moves distant atoms of the slab or the layer by up to 1.16 Å, so its energy may include a change of the face itself."]}, "run_times": ["a search for a fragment's layers with the learned potential PET-MAD (131 atoms): 1,475 s on 16 vCPUs (Intel Xeon).", "anneals by molecular dynamics, and relaxations with a learned potential, and not DFT (118 atoms): 59 s on one shared H100.", "relaxations with a learned potential, and not DFT (118 atoms): 1 s on one shared H100.", "rev-vdW-DF2 relaxation of a slab in our DFT code, 5 runs (118 atoms): 87 to 146 s each on 16 vCPUs (AMD EPYC, Intel Xeon).", "rev-vdW-DF2 single point on a slab in our DFT code, with a search for lower electronic states, 4 runs (118 to 138 atoms): 83 to 1,333 s each on 16 vCPUs (AMD EPYC, Intel Xeon).", "a search for a fragment's poses with the learned potential PET-MAD (138 atoms): 5,637 s on 16 vCPUs (Intel Xeon).", "a search for a step's saddles with the learned potential PET-MAD (138 atoms): 2,249 s on 16 vCPUs (Intel Xeon).", "rev-vdW-DF2 search for a saddle and its ends in our DFT code, with the learned potential PET-MAD choosing the steps (138 atoms): 4,946 s on 16 vCPUs (Intel Xeon).", "r²SCAN+rVV10 single point on a slab in our DFT code, with a search for lower electronic states, 2 runs (118 to 138 atoms): 323 to 342 s each on 16 vCPUs (AMD EPYC).", "optB88-vdW single point on a slab in our DFT code, with a search for lower electronic states, 2 runs (118 to 138 atoms): 90 to 137 s each on 16 vCPUs (AMD EPYC).", "RPBE single point on a slab in our DFT code, with a search for lower electronic states, 2 runs (118 to 138 atoms): 151 s each on 16 vCPUs (Intel Xeon).", "rev-vdW-DF2 force constants of an adsorbate by finite differences in our DFT code, 4 runs (138 atoms): 1,057 to 4,733 s each on 16 vCPUs (AMD EPYC, Intel Xeon)."]}